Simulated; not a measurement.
{"formula": "Nb9Ni4Ge", "space_group": "I4/mcm", "property": "surface energy and work function", "of": {"face": "(1 1 0)", "terminations": ["2 Nb, with Ni at 0.14 Å, 2 Nb at 0.24 Å and 2 Nb at 1.30 Å beneath it as cut", "2 Nb, with Ni2Ge2 at 0.74 Å beneath it as cut"]}, "method": {"name": "r²SCAN on a slab", "program": "dft", "known_error": "In our r²SCAN tests, work functions were 0.2 eV too low on average and up to 0.7 (37 faces of 16 crystals), and five elements' mean surface energies within 21% of measurement; compounds' are untested."}, "notes": ["The slab has no spin, so any moment that Ni would take up at the face is left out.", "The surface stress is rough: in our test on one face of a metal, it went from 0.8 to 1.9 N/m with the mesh and the thickness.", "The cut breaks 34.2 Nb–Nb (2.64 to 3.44 Å), 12.8 Nb–Ni (2.74 to 2.75 Å), 8.5 Nb–Ge (2.74 Å) and 4.3 Ni–Ni (2.55 Å) bonds per nm², for the two new faces together.", "The slab's two sides differ, so its energy and stress are their means, and any pair of numbers is in the order of the terminations.", "The slab is bare and stoichiometric. A learned potential (PET-OMat) chose its cut and starting positions, from which r²SCAN relaxed it, with its middle held. A reconstruction may have been missed, and no other thickness was tried."], "values": {"mean_surface_energy_J_per_m2": 2.47, "work_function_eV": [4.07, 3.78], "mean_tensile_surface_stress_averaged_over_directions_N_per_m": 2.7, "outer_atoms_move_out_from_slab_middle_A": [{"Nb": -0.09}, {"Nb": -0.23}]}, "structure": {"cell": {"a": 13.134, "c": 5.042}, "sites": [["Nb", "4b", 0, 0.5, 0.25], ["Nb", "16k", 0.0698, 0.2934, 0], ["Nb", "16k", 0.085, 0.8353, 0], ["Ni", "8e", 0.25, 0.25, 0.25], ["Ni", "8h", 0.1306, 0.6306, 0], ["Ge", "4a", 0, 0, 0.25]], "relaxed_in": "r²SCAN", "starting_structure": "a calculated one from the Materials Project", "slab": {"atoms": 56, "thickness_A": 18.6, "surface_cell": {"a": 5.04, "b": 9.62, "gamma": 74.8}}}, "ground_state": {"method": "r²SCAN", "program": "dft", "energy_above_hull_meV_per_atom": 20, "magnetic_order": "none"}, "run_times": {"this_property": ["The learned potential PET-OMat, first guess at the structure, which DFT may not use (28 atoms): 14 s on 4 vCPUs (Intel Xeon).", "The learned potential PET-OMat, screening and relaxations of candidate slabs, 3 runs (at most 112 atoms): from 58 s (1 face) to 3.3 min (9 faces) on 16 vCPUs (Intel Xeon), summing to 6.6 min.", "r²SCAN relaxation in a fixed cell, 6 runs (cell with vacuum): from 60 s (56 atoms, 24 k-points, 5 steps) to 5.1 min (84 atoms, 16 k-points, 6 steps) on 16 vCPUs (AMD EPYC), summing to 19 min.", "r²SCAN single point, 10 runs: from 74 s (28 atoms, 504 k-points) to 6.1 min (84 atoms, 36 k-points, cell with vacuum) on 16 vCPUs, summing to 32 min.", "Together these used 15 vCPU-hours.", "These runs were for 6 cuts of its faces together."]}}